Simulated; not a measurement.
{"property": "formation energy and charge levels of a defect in a 2D semiconductor or insulator", "host": "monolayer WSe₂ (2H) under 4% biaxial tension", "formula": "WSe2", "defect": "Ti on a site of W", "symbol": "Ti_W", "series": ["Atoms on a site of W, in monolayer WSe₂ under 4% biaxial tension, with what is put in changing", "Ti_W in monolayer WSe₂, with the biaxial strain changing"], "method": "Plane-wave PAW DFT in our DFT code, on a free-standing monolayer that repeats only in its plane, with no symmetry and no vibrations. r²SCAN+rVV10 made 59 rough relaxations in a cell of 48 sites at one k-point, from different sites, remade bonds, random moves and net spins, and from the lowest neutral shapes among 120 relaxations in a learned potential. The search had no starts from the learned potential PET-MAD. In 3,051 other cases its starts gave a neutral form over 0.1 eV (4% of a typical gap) below the other first starts' in 1.0%, and such a form of another defect in 2.4%. That test covered only neutral states. r²SCAN+rVV10 relaxed the lowest few at each charge in the main cell of 108 sites at Γ, and HSE06, which has no dispersion here, relaxed the lowest few of those, and each charge's shape at the next. r²SCAN+rVV10 also tried HSE06's lowest. rev-vdW-DF2 relaxed only r²SCAN+rVV10's lowest, or failing that HSE06's. Each of these three functionals has its own lattice, which is strained and held. Forces were brought under 0.025 eV/Å. The charges from −2 to +2 were tried. The screened hybrid is a single point on HSE06's structure. It is r²SCAN with a share of exact exchange that follows the sheet's calculated screening, from 6% at short range to 100% at long range. Spin–orbit coupling is only in the values that name it, which are single points with any moment along the normal. Each listed charge's lowest state in the main cell was tested by our DFT code's search for lower electronic states. A charged cell is corrected to a lone defect by our own form of the dielectric-slab correction (after Komsa and others, Phys. Rev. X 4, 031044), with r²SCAN+rVV10's static polarisabilities and the far atoms' potentials.", "lab_check_and_known_error": "This kind missed its lab check for levels, sites and ionisation energies, and passed it for the type of doping. The levels were measured by tunnelling in Mo and W dichalcogenides on substrates, while these sheets are free, and are themselves uncertain by 0.1 to 0.35 eV. With spin–orbit shifts added, HSE06's one-electron levels missed 21 measured depths by 0.30 eV on average (14% of the gap, against a mark of 10%), mostly by being shallower, and ordered 87% of clearly different pairs rightly. Its charge transition levels missed 12 by 0.29 eV (15%), the screened hybrid's by 0.27 (14%), and both ordered only 55% rightly. HSE06 had the measured type of doping in 24 of 26 cases, and the site, shape or spin in 10 of 14, some of them measured on thicker crystals, and two hosts' ionisation energies missed by 3% on average. Before doubtful measurements were set aside those were 25 of 29, 10 of 15 and, for three hosts, 6%. No formation energy was checked against a measurement. In r²SCAN+rVV10, and mostly in Mo and W dichalcogenides, a cell about twice as large moved formation energies and levels by 0.02 eV on average (under 1% of the mean energy or gap), though a shallow carrier's can move by 0.2. In that functional VASP repeated 49 formation energies to 0.02 eV on average (0.7% of their mean size), and 99 levels to under 0.01 eV (0.3% of the gap). In 59 cases from across this kind, a search with three times the starts found an HSE06 state that was over 0.1 eV lower (4% of a typical gap) at 10 of 195 charges, by up to 0.85 eV, though at none in a Mo or W dichalcogenide.", "definitions": "A defect counts as named while its guests stay near their sites and no other atom leaves its own by most of a bond. Other defects of the same atoms, such as swaps, weren't searched in full. Charge transition levels are thermodynamic, between the lowest shapes and spins found at each charge, and include the weakly screened energy of charging a sheet in vacuum. Of the band gaps, only the screened hybrid's and G₀W₀'s have that energy too, so a level just beyond another method's edge (a negative depth) can be inside a free sheet's gap. The screened hybrid's depths can be a few tenths of an eV too large, as its gap is mostly wider than G₀W₀'s and lacks spin–orbit coupling. A substrate or a dielectric would narrow the gap, and make donors and acceptors shallower. A carrier spreads over the cell if its mean weight on the outer half of the atoms is over 60% of that on all. A charge that is only such a carrier isn't counted, and a method that doesn't hold a charge has no value for its levels. A defect that is positive at mid-gap acts as a donor, and one that is negative as an acceptor, while a neutral one may still be a deep trap. There two charges are given where a level lies within 0.1 eV, and a neutral defect's spread carrier counts as given up. The screening length is 2π times the in-plane polarisability. One-electron levels are Kohn–Sham eigenvalues above that method's valence band, aligned by the far atoms with no charge correction. They're among the ten bands on either side of the last filled one, less those that spread over the cell. Without spin or spin–orbit coupling each holds two electrons. HSE06's solid reservoirs have r²SCAN+rVV10's cells, which are scaled to its own minimum unless they hold layers, chains or molecules. In a limit that is rich in one of the host's elements, the monolayer sets the other's, and no further compound is considered. A method in which the monolayer is unstable against its elements has no such limits. Heights count from the bent sheet, and nearest atoms are in Å from the defect's middle, with z along the normal. Moments are Hirshfeld's. A small v is a vacancy.", "notes": ["Ti_W(+1) has another spin within 0.05 eV in HSE06, so its spin is undecided.", "Ti_W(+1) has opposed moments in HSE06, which favours them, so it may be a broken-symmetry stand-in for the true spin state. Its largest moment is 0.4 μB there, and 0.2 in r²SCAN+rVV10.", "Ti_W(0) has another spin within 0.05 eV in HSE06, so its spin is undecided.", "Ti_W(0) has opposed moments in HSE06, which favours them, so it may be a broken-symmetry stand-in for the true spin state. Its largest moment is 0.4 μB there, and 0.2 in r²SCAN+rVV10.", "In HSE06 the level to the charge +2 lies well inside the valence band, and isn't listed.", "In the screened hybrid the charge +1 is stable over less than 0.15 eV, which is within the method's error.", "In the screened hybrid the charge -2 is stable over less than 0.15 eV, which is within the method's error."], "host_values": {"lattice_constants_Å": {"HSE06": [3.419], "r²SCAN+rVV10": [3.431], "rev-vdW-DF2": [3.437]}, "bonds_in_HSE06_Å": {"W–Se": [2.55]}, "band_gap_eV": {"HSE06": 1.49, "screened hybrid": 1.95, "r²SCAN+rVV10": 1.12, "rev-vdW-DF2": 1.09, "r²SCAN+rVV10 with spin–orbit coupling": 0.96}, "valence_band_from_the_vacuum_eV": {"HSE06": -5.59, "screened hybrid": -5.85, "r²SCAN+rVV10": -5.4, "rev-vdW-DF2": -5.42, "r²SCAN+rVV10 with spin–orbit coupling": -5.26}, "static_screening_length_in_r²SCAN+rVV10_Å": 47.7, "formation_energy_eV_per_formula_unit": {"HSE06": -1.8, "r²SCAN+rVV10": -1.48, "rev-vdW-DF2": -1.35}}, "formation_energy_when_neutral_eV": {"from hcp Ti and bcc W": {"HSE06": -1.2, "r²SCAN+rVV10": -1.43, "rev-vdW-DF2": -1.17}, "on the two limits": "They are lower bounds, since a guest's own compounds with the host's elements may form first, which can raise them by several eV.", "W-rich, with Ti from hcp Ti": {"HSE06": -1.2, "r²SCAN+rVV10": -1.43, "rev-vdW-DF2": -1.17}, "Se-rich, with Ti from hcp Ti": {"HSE06": -3.01, "r²SCAN+rVV10": -2.91, "rev-vdW-DF2": -2.52}}, "charge_with_the_Fermi_level_at_mid_gap": {"HSE06": "0 or -1", "screened hybrid": "0 or -1", "r²SCAN+rVV10": "0 or -1", "rev-vdW-DF2": "0 or -1"}, "charges_stable_within_the_gap": {"HSE06": [0, -1], "screened hybrid": [1, 0, -1, -2]}, "charge_transition_levels": [{"transition": "(+1/0)", "from_the_vacuum_eV": {"HSE06": -5.69, "screened hybrid": -5.7, "r²SCAN+rVV10": -5.68, "rev-vdW-DF2": -5.7}, "above_the_valence_band_eV": {"HSE06": -0.1, "screened hybrid": 0.15, "r²SCAN+rVV10": -0.27, "rev-vdW-DF2": -0.27}, "below_the_conduction_band_eV": {"HSE06": 1.58, "screened hybrid": 1.81, "r²SCAN+rVV10": 1.39, "rev-vdW-DF2": 1.37}}, {"transition": "(0/-1)", "from_the_vacuum_eV": {"HSE06": -4.84, "screened hybrid": -4.87, "r²SCAN+rVV10": -4.85, "rev-vdW-DF2": -4.86, "r²SCAN+rVV10 with spin–orbit coupling": -4.8}, "above_the_valence_band_eV": {"HSE06": 0.75, "screened hybrid": 0.98, "r²SCAN+rVV10": 0.55, "rev-vdW-DF2": 0.56, "r²SCAN+rVV10 with spin–orbit coupling": 0.46}, "below_the_conduction_band_eV": {"HSE06": 0.73, "screened hybrid": 0.98, "r²SCAN+rVV10": 0.56, "rev-vdW-DF2": 0.53, "r²SCAN+rVV10 with spin–orbit coupling": 0.5}}, {"transition": "(-1/-2)", "from_the_vacuum_eV": {"HSE06": -3.95, "screened hybrid": -3.95, "r²SCAN+rVV10": -3.92, "rev-vdW-DF2": -3.96, "r²SCAN+rVV10 with spin–orbit coupling": -3.9}, "above_the_valence_band_eV": {"HSE06": 1.64, "screened hybrid": 1.9, "r²SCAN+rVV10": 1.48, "rev-vdW-DF2": 1.46, "r²SCAN+rVV10 with spin–orbit coupling": 1.36}, "below_the_conduction_band_eV": {"HSE06": -0.15, "screened hybrid": 0.05, "r²SCAN+rVV10": -0.37, "rev-vdW-DF2": -0.37, "r²SCAN+rVV10 with spin–orbit coupling": -0.4}}], "agreement_of_the_methods": "HSE06, r²SCAN+rVV10 and rev-vdW-DF2 agree on the sign of the formation energy from the elements, and span 0.26 eV, or 18% of the largest. HSE06, screened hybrid, r²SCAN+rVV10 and rev-vdW-DF2 agree on its charge at mid-gap, though a level lies close to there. From the vacuum, the 4 functionals' (+1/0) levels span 0.02 eV, or 1% of HSE06's gap. From the vacuum, the 4 functionals' (0/-1) levels span 0.03 eV, or 2% of HSE06's gap. From the vacuum, the 4 functionals' (-1/-2) levels span 0.04 eV, or 3% of HSE06's gap.", "states": [{"charge": 1, "method": "HSE06", "net_spin_μB": 1, "structure": "One Ti lies on a site of W, with 6 Se at 2.59 Å and 6 W at 3.50 Å.", "largest_moments_μB": ["W 0.36", "W 0.36", "W -0.33", "W -0.33", "W 0.30", "W 0.30", "Ti 0.17"], "Bader_charges_e": ["Ti +1.65"], "one_electron_levels_in_the_gap_eV": {"HSE06": ["0.53: up, empty, 56% on W, 30% on Se, 15% on Ti", "0.43: down, empty, 62% on W, 27% on Se, 11% on Ti", "0.68: down, empty, 54% on W, 31% on Se, 16% on Ti"]}, "charge_correction_eV": 0.66, "nearest_atoms": ["Ti 0.00 0.00 0.00", "Se 1.76 -1.02 1.59", "Se 1.76 -1.02 -1.59", "Se -1.76 -1.02 1.59", "Se 0.00 2.04 1.59", "Se 0.00 2.04 -1.59", "Se -1.76 -1.02 -1.59", "W -3.50 -0.02 0.00", "W -1.73 3.04 0.00", "W 1.71 3.05 0.00", "W -1.79 -3.01 0.00", "W 1.78 -3.02 0.00", "W 3.50 -0.03 0.00"], "next_states_found": [{"higher_by_eV": {"HSE06": 0.03}, "net_spin_μB": 3, "structure": "One Ti lies on a site of W, with 6 Se at 2.59 Å and 6 W at 3.50 Å."}]}, {"charge": 0, "method": "HSE06", "net_spin_μB": 0, "structure": "One Ti lies on a site of W, with 6 Se at 2.57 (×4) and 2.60 (×2) Å and 6 W at 3.43 (×2), 3.49 (×2) and 3.53 (×2) Å.", "largest_moments_μB": ["W -0.37", "W 0.37", "W -0.27", "W 0.27", "W 0.10", "W -0.10"], "Bader_charges_e": ["Ti +1.64"], "one_electron_levels_in_the_gap_eV": {"HSE06": ["0.04: up, filled, 65% on W, 28% on Se, 7% on Ti", "0.69: up, empty, 55% on W, 31% on Se, 14% on Ti", "0.04: down, filled, 65% on W, 28% on Se, 7% on Ti", "0.69: down, empty, 55% on W, 30% on Se, 14% on Ti"], "r²SCAN+rVV10 with spin–orbit coupling": ["0.21 (×2): empty"]}, "nearest_atoms": ["Ti 0.00 0.00 0.00", "Se 0.00 2.06 -1.58", "Se 0.00 2.06 1.59", "Se -1.76 -0.98 1.60", "Se -1.76 -0.98 -1.60", "Se 1.76 -0.98 1.60", "Se 1.76 -0.98 -1.60", "W 1.73 -2.96 0.00", "W -1.73 -2.96 0.00", "W 3.49 0.00 0.00", "W -3.49 0.00 0.00", "W -1.72 3.08 0.00", "W 1.72 3.08 0.00"], "next_states_found": [{"higher_by_eV": {"HSE06": 0.03}, "net_spin_μB": 2, "structure": "One Ti lies on a site of W, with 6 Se at 2.57 (×4) and 2.60 (×2) Å and 6 W at 3.41 (×2), 3.49 (×2) and 3.54 (×2) Å."}]}, {"charge": -1, "method": "HSE06", "net_spin_μB": 1, "structure": "One Ti lies on a site of W, with 6 Se at 2.58 Å and 6 W at 3.46 Å.", "largest_moments_μB": ["Ti 0.16", "W 0.14", "W 0.14", "W 0.12", "W 0.12", "W 0.10", "W 0.10"], "Bader_charges_e": ["Ti +1.62"], "one_electron_levels_in_the_gap_eV": {"HSE06": ["0.09 (×2): up, filled, 68% on W, 27% on Se, 6% on Ti", "0.21: up, filled, 53% on W, 33% on Se, 14% on Ti", "0.21 (×2): down, filled, 63% on W, 27% on Se, 10% on Ti", "0.82: down, empty, 55% on W, 33% on Se, 12% on Ti"], "r²SCAN+rVV10 with spin–orbit coupling": ["0.11: filled", "0.19: filled", "0.39: empty"]}, "charge_correction_eV": 0.7, "nearest_atoms": ["Ti 0.00 0.00 0.00", "Se 1.75 -1.01 1.60", "Se 1.75 -1.01 -1.60", "Se -1.76 -1.01 -1.60", "Se -0.01 2.03 -1.60", "Se -0.01 2.03 1.60", "Se -1.76 -1.01 1.60", "W 3.46 -0.01 0.00", "W 1.74 -2.99 0.00", "W 1.72 3.01 0.00", "W -1.75 -2.99 0.00", "W -1.72 3.01 0.00", "W -3.47 -0.02 0.00"]}, {"charge": -2, "method": "HSE06", "net_spin_μB": 0, "structure": "One Ti lies on a site of W, with 6 Se at 2.57 Å and 6 W at 3.46 Å.", "Bader_charges_e": ["Ti +1.62"], "one_electron_levels_in_the_gap_eV": {"HSE06": ["0.25 (×2): filled, 63% on W, 28% on Se, 9% on Ti", "0.50: filled, 54% on W, 33% on Se, 14% on Ti"], "r²SCAN+rVV10 with spin–orbit coupling": ["0.25 (×2): filled", "0.37 (×2): filled"]}, "charge_correction_eV": 2.8, "nearest_atoms": ["Ti 0.00 0.00 0.00", "Se 0.00 2.00 -1.61", "Se -1.73 -1.00 1.61", "Se -1.73 -1.00 -1.61", "Se 0.00 2.00 1.61", "Se 1.73 -1.00 -1.61", "Se 1.73 -1.00 1.61", "W 1.73 -2.99 0.00", "W 1.73 2.99 0.00", "W -1.73 2.99 0.00", "W 3.46 0.00 0.00", "W -3.46 0.00 0.00", "W -1.73 -2.99 0.00"]}], "run_times": ["r²SCAN+rVV10 single point in our DFT code (48 atoms): 34 s on 4 vCPUs (Intel Xeon).", "r²SCAN+rVV10 rough relaxations of the search, up to eight in turn, in our DFT code, 15 runs (48 atoms): 88 to 1,384 s each on 4 vCPUs (AMD EPYC, AMD EPYC 9755, Intel Xeon).", "relaxations with a learned potential, and not DFT (48 atoms): 5 s on one shared H100.", "r²SCAN+rVV10 single point in our DFT code, 7 runs (108 atoms): 76 to 353 s each on 16 vCPUs (AMD EPYC 9755, Intel Xeon, Intel Xeon 6975P-C).", "r²SCAN+rVV10 relaxation in our DFT code, 7 runs (108 atoms): 144 to 720 s each on 16 vCPUs (AMD EPYC 9755).", "HSE06 single point in our DFT code (108 atoms): 291 s on 16 vCPUs (AMD EPYC 9755).", "HSE06 relaxation in our DFT code, 9 runs (108 atoms): 14 to 29 s each on one H100.", "HSE06 search for a lower electronic state in our DFT code, 5 runs (108 atoms): 50 to 289 s each on one H100.", "r²SCAN+rVV10 search for a lower electronic state in our DFT code, 5 runs (108 atoms): 557 to 1,741 s each on 16 vCPUs (AMD EPYC 9755, Intel Xeon 6975P-C).", "screened hybrid single point in our DFT code (108 atoms): 25 s on one H100.", "screened hybrid single point with a search for a lower electronic state in our DFT code, 5 runs (108 atoms): 52 to 141 s each on one H100.", "rev-vdW-DF2 single point in our DFT code (108 atoms): 64 s on 16 vCPUs (Intel Xeon).", "rev-vdW-DF2 relaxation with a search for a lower electronic state in our DFT code, 5 runs (108 atoms): 116 to 553 s each on 16 vCPUs (AMD EPYC 9755, Intel Xeon 6975P-C).", "r²SCAN+rVV10 spin–orbit single point in our DFT code (108 atoms): 15 s on one H100.", "r²SCAN+rVV10 spin–orbit single point with a search for a lower electronic state in our DFT code, 5 runs (108 atoms): 23 to 99 s each on one H100."]}